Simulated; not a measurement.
{"formula": "HfTi7N8", "space_group": "Fm-3m", "property": "vacancy", "of": {"defect": "Ti vacancy", "site": ["Ti", "24d", 0, 0.25, 0.25], "charge": 0}, "method": {"name": "r²SCAN supercell, relaxed in a fixed cell", "program": "dft", "known_error": "In 25 pure metals the vacancy's energy was 0.3 eV from the measured one on average and up to 1.1 eV off; no alloy or metallic compound was checked, and of magnetic compounds only two oxides, whose O vacancies were 0.3 and 0.9 eV too high."}, "notes": ["It is in a supercell of 96 atoms that repeats every 10.5 Å.", "In the compound the chemical potential of Ti is at most its element's, and wherever it is lower, the vacancy costs less by as much.", "An element's sites are numbered in the order in which the structure lists them.", "The values leave out spin–orbit coupling."], "values": {"formation_energy_with_its_atom_put_in_its_element_eV": 2.74, "the_same_with_no_atom_moved_eV": 3.66, "element_as": "ω-Ti (space group P6/mmm, lower in r²SCAN than its usual form)", "change_of_net_moment_muB": 0.0}, "structure": {"cell": {"a": 8.554}, "sites": [["Hf", "4a", 0, 0, 0], ["Ti", "4b", 0.5, 0.5, 0.5], ["Ti", "24d", 0, 0.25, 0.25], ["N", "8c", 0.25, 0.25, 0.25], ["N", "24e", 0.254, 0, 0]], "relaxed_in": "r²SCAN", "starting_structure": "an ordered model of a disordered alloy, made by putting other elements into a structure from the Materials Project or the Crystallography Open Database and relaxing it with the learned potential PET-OMat"}, "ground_state": {"method": "r²SCAN", "program": "dft", "energy_above_hull_meV_per_atom": 19, "magnetic_order": "none"}, "notes_on_the_results": {"notes": ["Of the sites that DFT relaxed, the cheapest is Ti2.", "Relaxing moves the nearest atoms: 6 N by 0.08 Å outwards on average.", "A learned potential (PET-OMat) gave DFT its first guesses, and found no other low minimum by pushing the atoms around this vacancy. Also relaxed: Ti1, 0.80 eV higher (its largest move is Ti's 0.10 Å). That comparison is only on the relaxation's coarser k-points."]}, "run_times": {"this_property": ["The learned potential PET-OMat, relaxations of a supercell with a vacancy (95 atoms, 2 defect positions): 38 s on 16 vCPUs (AMD EPYC).", "r²SCAN relaxation in a fixed cell, 3 runs (3×3×3 k-mesh): from 51 s (96 atoms, 4 steps) to 67 s (95 atoms, 5 steps) on 16 vCPUs (AMD EPYC), summing to 2.9 min.", "r²SCAN single point, 7 runs (95 atoms): from 41 s (3×3×3 k-mesh) to 3.3 min (180 k-points) on 16 vCPUs (AMD EPYC), summing to 11 min.", "r²SCAN single point, 2 runs (16 atoms): 15 s (162 k-points) and 68 s (1,080 k-points) on 4 vCPUs (AMD EPYC).", "Together these used 4.0 vCPU-hours.", "Its runs, timed or not, include those on the perfect crystal, but not any shared ones behind its element's energy."]}}